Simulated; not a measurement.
{"formula": "Al2O3", "space_group": "P-31c", "property": "electric field gradients and quadrupole couplings", "method": {"name": "r²SCAN", "program": "dft", "known_error": "In our tests on 74 crystals, 83 quadrupole couplings of various elements lay typically 10% from the measured ones, and within 25% four times in five, though small ones can be far off."}, "notes": ["The gradients are for atoms at rest. Vzz is the tensor's principal value of largest size. A coupling is the size of eQVzz/h, for the isotope's tabulated quadrupole moment Q (Stone, IAEA, INDC(NDS)-0833, 2021). A site's number counts its element's sites in the structure's order.", "The remaining notes are on the crystal's structure and ground state.", "The gap in r²SCAN is typically 20 to 30% too narrow, by our tests."], "structure": {"cell": {"a": 4.798, "c": 8.977}, "sites": [["Al", "2b", 0, 0, 0], ["Al", "2c", "1/3", "2/3", 0.25], ["Al", "4f", "1/3", "2/3", 0.5372], ["O", "12i", 0.0315, 0.3551, 0.112]], "relaxed_in": "r²SCAN", "starting_structure": "a calculated one from the Alexandria database"}, "values": {"sites": {"Al1": {"Vzz_1e21_V_per_m2": 0.43, "asymmetry": 0.0, "Vzz_axis": "along c", "isotope": "27Al", "quadrupole_coupling_size_MHz": 1.54, "highest_NQR_line_MHz": 0.462}, "Al2": {"Vzz_1e21_V_per_m2": -0.88, "asymmetry": 0.0, "Vzz_axis": "along c", "isotope": "27Al", "quadrupole_coupling_size_MHz": 3.12, "highest_NQR_line_MHz": 0.936}, "Al3": {"Vzz_1e21_V_per_m2": 1.75, "asymmetry": 0.0, "Vzz_axis": "along c", "isotope": "27Al", "quadrupole_coupling_size_MHz": 6.22, "highest_NQR_line_MHz": 1.86}, "O": {"Vzz_1e21_V_per_m2": -3.18, "asymmetry": 0.73, "isotope": "17O", "quadrupole_coupling_size_MHz": 1.97, "highest_NQR_line_MHz": 0.545}}}, "ground_state": {"method": "r²SCAN", "program": "dft", "energy_above_hull_meV_per_atom": 86, "magnetic_order": "none"}, "notes_on_the_results": {"notes": ["By Löwdin's projections, Al1's p orbital along the axis of Vzz holds 0.40 electrons, and the two across it 0.41 each on average; Al2's p orbital along the axis of Vzz holds 0.43 electrons, and the two across it 0.39 each on average; Al3's p orbital along the axis of Vzz holds 0.39 electrons, and the two across it 0.42 each on average. These counts move charge from anions to cations, so they compare only between sites with like neighbours, and to about 0.03 electron. In our tests an imbalance of under 0.2 electron followed the gradient poorly.", "The remaining notes are on the crystal's structure and ground state.", "The crystal lies 86 meV per atom above another structure of this formula, a measured one (COD 2300448) in space group R-3c."]}, "run_times": {"this_property": ["r²SCAN single point with electric field gradients (20 atoms, 320 k-points): 5 s on 4 vCPUs (AMD EPYC).", "r²SCAN single point (20 atoms, 320 k-points): 8 s on 4 vCPUs (AMD EPYC).", "Together these used 52 vCPU-seconds."]}}